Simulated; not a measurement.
{"formula": "HfRhPtAu", "space_group": "I-4m2", "property": "relaxed structure and formation energy", "method": {"name": "r²SCAN", "program": "dft", "known_error": "On alloys and other crystals with few anions or none in our tests, it missed measured formation enthalpies by 0.05 eV per atom and volumes by 1.5% on average. Its competing phases and elements may have used any of our builds. Put on one zero, their energies agreed within 0.13 meV per atom in nine of ten, but about one magnetic run in fifty ended in another state."}, "notes": ["A learned potential took the relaxation's first steps, and DFT finished it. No distortion of lower symmetry was looked for, except any that an order of spins or orbitals brings, so the crystal may be unstable against one.", "The values with spin–orbit coupling rest on a further run, with no atom moved. All the others leave it out.", "The hull is built from a list of measured and predicted phases of these elements, in the same method. Most of those were relaxed by a learned potential and then loosely by DFT, which in a few left the potential's cell as it was.", "In our tests the cohesive energies of 22 transition metals missed by 0.4 eV per atom on average, and a compound carries its elements' errors in proportion.", "The states at the Fermi level are averaged over about 0.1 eV.", "The formation energy is relative to hcp Hf, fcc Rh, fcc Pt and fcc Au.", "Our list of phases has no other structure of this formula, so none was compared."], "structure": {"cell": {"a": 4.106, "c": 7.762}, "sites": [["Hf", "2a", 0, 0, 0], ["Rh", "2c", 0, 0.5, 0.25], ["Pt", "2d", 0, 0.5, 0.75], ["Au", "2b", 0, 0, 0.5]], "relaxed_in": "r²SCAN", "before_relaxation": {"source": "a calculated one from the Alexandria database", "space_group": "I-4m2", "cell": {"a": 4.137, "c": 7.813}, "sites": [["Hf", "2a", 0, 0, 0], ["Rh", "2c", 0, 0.5, 0.25], ["Pt", "2d", 0, 0.5, 0.75], ["Au", "2b", 0, 0, 0.5]]}}, "values": {"formation_energy_eV_per_atom": -0.805, "energy_above_hull_meV_per_atom": 53, "cohesive_energy_eV_per_atom": 6.03, "band_gap_eV": 0.0, "states_at_fermi_level_per_eV_per_atom": 0.38, "unenhanced_sommerfeld_coefficient_mJ_per_K2_per_mol_of_atoms": 0.89, "density_g_per_cm3": 17.09, "volume_Å3_per_atom": 16.36, "magnetic_order": "none", "formation_energy_with_spin_orbit_eV_per_atom": -0.809, "band_gap_with_spin_orbit_eV": 0.0, "states_at_fermi_level_with_spin_orbit_per_eV_per_atom": 0.37, "dimensions_of_bonding": 3, "is_polar": false, "nearest_neighbours_Å": {"Hf–Pt": 2.82, "Hf–Rh": 2.82, "Rh–Au": 2.82}, "neighbours": {"Hf": "4 Rh at 2.82 Å, 4 Pt at 2.82 Å and 4 Au at 2.90 Å [cuboctahedron]", "Rh": "4 Hf at 2.82 Å, 4 Au at 2.82 Å and 4 Pt at 2.90 Å [cuboctahedron]", "Pt": "4 Hf at 2.82 Å, 4 Au at 2.82 Å and 4 Rh at 2.90 Å [cuboctahedron]", "Au": "4 Rh at 2.82 Å, 4 Pt at 2.82 Å and 4 Hf at 2.90 Å [cuboctahedron]"}, "lowest_mixture_of_other_formulas": [{"formula": "HfRhPt2", "space_group": "P4/mmm", "share_of_atoms": 0.429, "formation_energy_eV_per_atom": -1.076, "structure_is_from": "OQMD"}, {"formula": "HfRh2Au", "space_group": "P4/mmm", "share_of_atoms": 0.286, "formation_energy_eV_per_atom": -0.753, "structure_is_from": "Alexandria"}, {"formula": "HfAu4", "space_group": "Pnma", "share_of_atoms": 0.179, "formation_energy_eV_per_atom": -0.433, "structure_is_by_analogy": true}, {"formula": "HfPtAu", "space_group": "P4/nmm", "share_of_atoms": 0.107, "formation_energy_eV_per_atom": -0.979, "structure_is_from": "OQMD"}], "energy_above_that_mixture_meV_per_atom": 53}, "notes_on_the_results": {"notes": ["No lower state came from starting with parallel or opposed spins."]}, "run_times": {"relaxation_and_ground_state": ["The learned potential PET-MAD, first guess at the structure, which DFT may not use (4 atoms): 11 s on 4 vCPUs (AMD EPYC).", "r²SCAN single point, 7 runs: from 8 s (4 atoms, 128 k-points, spin-polarised) to 32 s (8 atoms, 300 k-points, spin-polarised, light settings) on 4 vCPUs (AMD EPYC), summing to 1.8 min.", "r²SCAN single point (8 atoms, 300 k-points, spin-polarised, light settings): 15 s on 16 vCPUs (AMD EPYC).", "r²SCAN relaxation (4 atoms, 600 k-points, 5 steps): 12 s on 4 vCPUs (AMD EPYC).", "r²SCAN relaxation (4 atoms, 3,456 k-points, 5 steps): 20 s on 16 vCPUs (AMD EPYC).", "r²SCAN single point with band energies (4 atoms, 800 k-points, bands at 301 k-points): 19 s on 4 vCPUs (AMD EPYC).", "r²SCAN single point with density of states (4 atoms, 2,000 k-points): 21 s on 4 vCPUs (AMD EPYC).", "r²SCAN+SOC single point with density of states (4 atoms, 2,000 k-points): 21 s on 16 vCPUs (AMD EPYC).", "Together these used 26 vCPU-minutes."]}}